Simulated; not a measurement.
{"formula": "Ag2CdSiTe4", "space_group": "I-42m", "property": "second-order optical susceptibility", "method": {"name": "r²SCAN perturbation theory to third order, for the electrons at low frequency with the ions held, on the structure from r²SCAN+rVV10", "program": "The DFT code, with our own scripts for the figures over directions", "known_error": "The error of these figures isn't known, since our tests against measurement counted no such run."}, "notes": ["The response has local fields but no excitons, and keeps r²SCAN's own gap, which is about 0.7 eV on its k-mesh, though a mesh can miss the band edges.", "A direction in square brackets is a lattice vector's.", "The values leave out spin–orbit coupling.", "The remaining notes are on the crystal's structure and ground state.", "r²SCAN+rVV10 puts Cu's and Ag's filled d levels too high, so such a compound's gap is typically 0.6 to 1.1 eV too narrow, and can close.", "With spin–orbit coupling a gap in r²SCAN+rVV10 is usually too narrow, so it needn't be nearer the real one than the gap without."], "caution": "Some of these results are doubtful; see the notes after them.", "structure": {"cell": {"a": 6.269, "c": 12.613}, "sites": [["Ag", "4d", 0, 0.5, 0.25], ["Cd", "2a", 0, 0, 0], ["Si", "2b", 0, 0, 0.5], ["Te", "8i", 0.2276, 0.2276, 0.3785]], "relaxed_in": "r²SCAN+rVV10", "starting_structure": "a calculated one, made by putting other elements into a structure from the Materials Project or the Crystallography Open Database and relaxing it with the learned potential PET-OMat"}, "values": {"powder_d_pm_per_V": null, "largest_d_with_pump_and_harmonic_polarised_alike_pm_per_V": null}, "ground_state": {"method": "r²SCAN+rVV10", "program": "dft", "energy_above_hull_meV_per_atom": 13, "magnetic_order": "none"}, "notes_on_the_results": {"notes": ["This run failed a check, so its figures are only in these notes, as calculated, and aren't given as values. In r²SCAN+rVV10 the least direct gap is only 0.66 eV, which is too small for us to rely on a response of third order.", "d = χ⁽²⁾/2 in pm/V, with x, y and z along a, b and c: d₁₄ = −141, and symmetry gives the rest.", "Kurtz and Perry's root mean square over orientations, as for a powder, is 119 pm/V. With the pump and its harmonic polarised alike, d reaches 162 pm/V, along [221].", "The electrons' refractive index at low frequency is 3.041 for light polarised across c and 3.091 along it. Miller's ratio, the powder's d over the cube of the mean susceptibility of 8.35, is 0.204 pm/V. The run bounds its own numerical error at 0.23 pm/V in an entry of d."]}, "run_times": {"this_property": ["r²SCAN DFPT Raman tensors and χ⁽²⁾ with their ground state (8 atoms, 4×4×4 k-mesh, 7×7×7 k-mesh for the density and further k-points of its own for the field's response): 10 min on 16 vCPUs (AMD EPYC)."]}}